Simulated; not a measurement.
{"material": "K₀.₅Ag₀.₅Nb₀.₇₅Sb₀.₂₅O₃/PbTiO₃ on SrTiO₃(001)", "family": "junctions of perovskite oxides", "design": {"substrate": "SrTiO3", "face": "001", "first": "K0.5Ag0.5Nb0.75Sb0.25O3", "second": "PbTiO3"}, "junction": "K₀.₅Ag₀.₅Nb₀.₇₅Sb₀.₂₅O₃/PbTiO₃ on SrTiO₃(001)", "structure": "perovskite", "substrate": "SrTiO₃", "face": "(001)", "method": {"program": "dft", "version": "0.2.0 for most permittivities and relaxations of superlattices", "settings": "PAW at 520 eV. Each layer is relaxed in r²SCAN as a strained bulk crystal. Its band edges are those of a dielectric-dependent hybrid, which is PBE0 with its share of exact exchange set once to the inverse of the layer's electronic permittivity in r²SCAN. r²SCAN adds the shifts from a finer k-mesh and from spin–orbit coupling. The potentials at the atoms of an r²SCAN superlattice line up the two layers, whose middles are held while the interfaces relax, and the barriers are the mean of its two interfaces'."}, "check_against_measurements": {"summary": "The barrier for holes was compared with five measured junctions (Schafranek et al., 2011; Treske et al., 2015; Baniecki et al., 2017; Kim et al., 2019; Hoffmann et al., 2026), which are too few for a verdict. Two of the five are photoemission values that their authors think 0.3 and 0.4 eV too small, and two more junctions were left out since laboratories disagree. Its mean error was 0.58 eV in a value, more than the measured values' mean size of 0.34 eV, and 0.43 eV in a change between two junctions, which beats predicting no change (0.73 eV) only through one of the five. Two barriers calculated as 1.1 eV were measured as 0.16 and 0.30 eV, and one calculated as −0.54 eV as 0.15 eV. HSE06, which hadn't been chosen beforehand, did better on the same five, with 0.37 eV in a value and 0.16 eV in a change. The barrier for electrons did worse than predicting no change, with a mean error of 1.2 eV on six junctions, whose values were derived from valence offsets and gaps, or from tunnelling fits that their authors call underestimates (Kim et al., 2017 and 2019; Cho et al., 2021). Alloys and the gaps are unchecked.", "properties": {"barrier for holes": {"bar": "missed, with too few cases, an error in a change of 0.43 eV, against a bar of 0.35 and 0.73 for predicting no change, and an error in a value of 0.58 eV, against a bar of 0.17", "least_change_taken_as_resolved": "0.75 eV"}}, "failed": {"barrier for electrons": "an error in a change of 0.83 eV, against a bar of 0.13 and 0.27 for predicting no change"}}, "warnings": "An alloy is one small ordered cell, the interfaces are undoped, and the atoms don't vibrate. Whether a layer could be grown, or would relax its strain, separate or take another structure, is untested. Each bulk layer keeps a centre of inversion, so a ferroelectric is calculated unpolarised. The superlattice's free planes can polarise. In five junctions with a titanate, barring their moves in the plane changed the r²SCAN line-up by up to 0.05 eV. Relaxed in the DFT code's r²SCAN, eleven alloys' lattice constants lay from 0.1% below to 0.8% above the interpolated ones, so an alloy's strains can be out by that much. Two B cations in equal amounts are in rock-salt order, whose gap may be far from a random alloy's. The layers share an AO plane at one interface and a BO₂ plane at the other, and the barriers are the mean of the two. Those planes leave no charge even where the cations' valences differ, so any electron gas is left out.", "definitions": "The barrier for electrons is the second layer's conduction edge less the first's, and that for holes is the first's valence edge less the second's. Of the four methods, the last is the result, and the only one that the check against measurements speaks of. The substrate only sets the lattice in the plane. Strain is positive under tension, against a lattice that in an alloy is interpolated linearly between calculated ones.", "barriers_from_the_first_layer_into_the_second_eV": {"r²SCAN": {"electrons": 0.401, "holes": -0.351}, "HSE06": {"electrons": 0.649, "holes": -0.807}, "dielectric-dependent hybrid": {"electrons": 0.417, "holes": -0.88}, "that hybrid with spin–orbit coupling": {"electrons": 0.382, "holes": -0.829}}, "calculated_alignment": "staggered (type II)", "layers": [{"material": "K₀.₅Ag₀.₅Nb₀.₇₅Sb₀.₂₅O₃", "is_an_ordered_model_of_an_alloy": true, "strains_along_the_cell_vectors_in_the_plane_percent": [-1.23, -1.23], "principal_strains_in_the_plane_percent": [-1.23, -1.23], "strain_along_the_growth_percent": 0.8, "mean_bonds_A": {"Nb–O": 1.98, "Sb–O": 1.975}, "mean_B_O_B_angles_degrees": {"in the plane": 167.0, "across the plane": 168.8}, "electronic_permittivity_r2scan": 5.54, "share_of_exact_exchange": 0.18, "orbitals_of_the_edges_r2scan": {"valence": {"O 2p": 0.454, "Ag 4d": 0.544}, "conduction": {"Nb 4d": 0.985, "Ag 4d": 0.012}}, "gap_eV": {"r²SCAN": 1.759, "HSE06": 2.779, "dielectric-dependent hybrid": 2.904, "that hybrid with spin–orbit coupling": 2.857}, "structure_before_relaxing_A": {"symbols": ["O", "O", "O", "O", "O", "O", "O", "O", "O", "O", "O", "O", "Nb", "Nb", "Nb", "Sb", "K", "Ag", "K", "Ag"], "cell": [[5.524, 0.0, 0.0], [0.0, 5.524, 0.0], [0.0, 0.0, 7.969135]], "positions": [[1.2429, 1.5191, -0.199221], [4.0049, 1.2429, 0.199221], [1.5191, 4.2811, -0.199221], [4.2811, 4.0049, 0.199221], [0.276211, 0.0, 1.992284], [2.485789, 2.762, 1.992284], [1.2429, 1.5191, 4.183788], [4.0049, 1.2429, 3.785347], [1.5191, 4.2811, 4.183788], [4.2811, 4.0049, 3.785347], [-0.276211, 0.0, 5.976851], [3.038211, 2.762, 5.976851], [0.0, 0.0, 0.0], [2.762, 2.762, 0.0], [0.0, 0.0, 3.984567], [2.762, 2.762, 3.984567], [2.762, 0.0, 1.992284], [0.0, 2.762, 1.992284], [2.762, 0.0, 5.976851], [0.0, 2.762, 5.976851]]}, "structure_after_relaxing_A": {"symbols": ["O", "O", "O", "O", "O", "O", "O", "O", "O", "O", "O", "O", "Nb", "Nb", "Nb", "Sb", "K", "Ag", "K", "Ag"], "cell": [[5.524, 0.0, 0.0], [0.0, 5.524, 0.0], [0.001104, 0.000715, 7.973643]], "positions": [[1.25388, 1.511501, 7.777024], [4.009598, 1.249264, 0.013086], [1.515506, 4.275451, 7.960558], [4.271224, 4.013213, 0.196619], [0.105702, 0.150355, 1.992917], [2.577261, 2.6656, 1.99745], [1.265436, 1.505252, 4.194808], [4.026497, 1.264772, 3.972939], [1.498607, 4.259943, 4.000705], [4.259668, 4.019463, 3.778835], [5.419402, -0.149641, 5.980727], [2.947843, 2.859114, 5.976193], [0.0, -0.0, 0.0], [2.762, 2.762, 0.0], [0.000552, 0.000357, 3.986822], [2.762552, 2.762357, 3.986822], [2.782638, -0.027008, 1.99155], [0.012523, 2.739756, 1.984421], [2.742466, 0.027722, 5.982094], [-0.011419, 2.784959, 5.989223]]}}, {"material": "PbTiO₃", "is_an_ordered_model_of_an_alloy": false, "strains_along_the_cell_vectors_in_the_plane_percent": [-0.72, -0.72], "principal_strains_in_the_plane_percent": [-0.72, -0.72], "strain_along_the_growth_percent": 0.75, "mean_bonds_A": {"Ti–O": 1.966}, "mean_B_O_B_angles_degrees": {"in the plane": 171.3, "across the plane": 179.8}, "electronic_permittivity_r2scan": 7.59, "share_of_exact_exchange": 0.132, "orbitals_of_the_edges_r2scan": {"valence": {"O 2p": 0.729, "Pb 6s": 0.269}, "conduction": {"Ti 3d": 0.999}}, "gap_eV": {"r²SCAN": 1.809, "HSE06": 2.621, "dielectric-dependent hybrid": 2.442, "that hybrid with spin–orbit coupling": 2.41}, "structure_before_relaxing_A": {"symbols": ["O", "O", "O", "O", "O", "O", "O", "O", "O", "O", "O", "O", "Ti", "Ti", "Ti", "Ti", "Pb", "Pb", "Pb", "Pb"], "cell": [[5.524, 0.0, 0.0], [0.0, 5.524, 0.0], [0.0, 0.0, 7.903139]], "positions": [[1.2429, 1.5191, -0.197571], [4.0049, 1.2429, 0.197571], [1.5191, 4.2811, -0.197571], [4.2811, 4.0049, 0.197571], [0.276211, 0.0, 1.975785], [2.485789, 2.762, 1.975785], [1.5191, 1.2429, 4.14914], [4.2811, 1.5191, 3.753999], [1.2429, 4.0049, 4.14914], [4.0049, 4.2811, 3.753999], [-0.276211, 0.0, 5.927354], [3.038211, 2.762, 5.927354], [0.0, 0.0, 0.0], [2.762, 2.762, 0.0], [0.0, 0.0, 3.951569], [2.762, 2.762, 3.951569], [2.762, 0.0, 1.975785], [0.0, 2.762, 1.975785], [2.762, 0.0, 5.927354], [0.0, 2.762, 5.927354]]}, "structure_after_relaxing_A": {"symbols": ["O", "O", "O", "O", "O", "O", "O", "O", "O", "O", "O", "O", "Ti", "Ti", "Ti", "Ti", "Pb", "Pb", "Pb", "Pb"], "cell": [[5.524, 0.0, 0.0], [0.0, 5.524, 0.0], [0.0, -0.000672, 7.927784]], "positions": [[1.275947, 1.485381, 7.925175], [4.037947, 1.275946, 0.002609], [1.486053, 4.247381, 7.925175], [4.248053, 4.037946, 0.002609], [0.004009, -0.000168, 1.981946], [2.757991, 2.761832, 1.981946], [1.486053, 1.27561, 3.966501], [4.248053, 1.485717, 3.961283], [1.275947, 4.03761, 3.966501], [4.037947, 4.247717, 3.961283], [5.519991, -0.000504, 5.945838], [2.766009, 2.761496, 5.945838], [-0.0, -0.0, -0.0], [2.762, 2.762, -0.0], [0.0, -0.000336, 3.963892], [2.762, 2.761664, 3.963892], [2.761705, -0.000168, 1.981946], [0.000295, 2.761832, 1.981946], [2.762295, -0.000504, 5.945838], [-0.000295, 2.761496, 5.945838]]}}], "superlattice": {"thicknesses_A": {"K₀.₅Ag₀.₅Nb₀.₇₅Sb₀.₂₅O₃": 21.9, "PbTiO₃": 25.8}, "atoms_held": [1, 3, 6, 8, 11, 14, 17, 20, 23, 26, 29, 31, 34, 36, 39, 42, 45, 48, 51, 53, 56, 59, 63, 66, 70, 73, 76, 79, 82, 85, 89, 92, 95, 98, 102, 105, 108, 111, 115, 118], "structure_before_relaxing_A": {"symbols": ["O", "O", "O", "O", "O", "O", "O", "O", "O", "O", "O", "O", "O", "O", "O", "O", "O", "O", "O", "O", "O", "O", "O", "O", "O", "O", "O", "O", "O", "O", "O", "O", "O", "Nb", "Nb", "Nb", "Nb", "Nb", "Nb", "Nb", "Nb", "Sb", "Sb", "Sb", "K", "K", "K", "Ag", "Ag", "Ag", "K", "K", "Ag", "Ag", "Ag", "O", "O", "O", "O", "O", "O", "O", "O", "O", "O", "O", "O", "O", "O", "O", "O", "O", "O", "O", "O", "O", "O", "O", "O", "O", "O", "O", "O", "O", "O", "O", "O", "O", "O", "O", "O", "O", "O", "O", "Ti", "Ti", "Ti", "Ti", "Ti", "Ti", "Ti", "Ti", "Ti", "Ti", "Ti", "Ti", "Ti", "Pb", "Pb", "Pb", "Pb", "Pb", "Pb", "Pb", "Pb", "Pb", "Pb", "Pb", "Pb", "Pb"], "cell": [[5.524, 0.0, 0.0], [0.0, 5.524, 0.0], [0.003036, -0.000218, 47.692816]], "positions": [[1.255812, 1.510568, 47.496197], [1.25388, 1.511501, 7.777024], [1.254984, 1.512216, 15.750667], [4.010702, 1.249979, 7.986729], [4.011806, 1.250694, 15.960372], [1.517438, 4.274518, 47.679731], [1.515506, 4.275451, 7.960558], [1.51661, 4.276166, 15.934201], [4.272328, 4.013928, 8.170262], [4.273432, 4.014643, 16.143905], [0.105702, 0.150355, 1.992917], [0.106806, 0.15107, 9.96656], [0.10791, 0.151785, 17.940203], [2.577261, 2.6656, 1.99745], [2.578365, 2.666315, 9.971093], [2.579469, 2.66703, 17.944736], [1.265436, 1.505252, 4.194808], [1.26654, 1.505967, 12.168451], [1.267644, 1.506682, 20.142094], [4.026497, 1.264772, 3.972939], [4.027601, 1.265487, 11.946582], [4.028705, 1.266202, 19.920225], [1.498607, 4.259943, 4.000705], [1.499711, 4.260658, 11.974348], [1.500815, 4.261373, 19.947991], [4.259668, 4.019463, 3.778835], [4.260772, 4.020178, 11.752478], [4.261876, 4.020893, 19.726121], [5.419402, 5.374359, 5.980727], [5.420506, 5.375074, 13.95437], [2.947843, 2.859114, 5.976193], [2.948947, 2.859829, 13.949836], [2.950051, 2.860544, 21.923479], [0.0, 0.0, -0.0], [0.001104, 0.000715, 7.973643], [0.002208, 0.00143, 15.947286], [2.763104, 2.762715, 7.973643], [2.764208, 2.76343, 15.947286], [0.000552, 0.000357, 3.986822], [0.001656, 0.001072, 11.960465], [0.00276, 0.001787, 19.934108], [2.762552, 2.762357, 3.986822], [2.763656, 2.763072, 11.960465], [2.76476, 2.763787, 19.934108], [2.782638, 5.496992, 1.99155], [2.783742, 5.497707, 9.965193], [2.784846, 5.498422, 17.938836], [0.012523, 2.739756, 1.984421], [0.013627, 2.740471, 9.958064], [0.014731, 2.741186, 17.931707], [2.742466, 0.027722, 5.982094], [2.74357, 0.028437, 13.955737], [5.512581, 2.784959, 5.989223], [5.513685, 2.785674, 13.962866], [5.514789, 2.786389, 21.936509], [1.278983, 1.487851, 23.906855], [1.278983, 1.487179, 31.834639], [1.278983, 1.486507, 39.762423], [4.040983, 1.277744, 23.912073], [4.040983, 1.277072, 31.839857], [4.040983, 1.2764, 39.767641], [4.037947, 1.275946, 0.002609], [1.489089, 4.249851, 23.906855], [1.489089, 4.249179, 31.834639], [1.489089, 4.248507, 39.762423], [4.251089, 4.039744, 23.912073], [4.251089, 4.039072, 31.839857], [4.251089, 4.0384, 39.767641], [4.248053, 4.037946, 0.002609], [0.007045, 0.00163, 25.89141], [0.007045, 0.000958, 33.819194], [0.007045, 0.000286, 41.746978], [2.761027, 2.76363, 25.89141], [2.761027, 2.762958, 33.819194], [2.761027, 2.762286, 41.746978], [1.489089, 1.277408, 27.875965], [1.489089, 1.276736, 35.803749], [1.489089, 1.276064, 43.731533], [4.251089, 1.487515, 27.870747], [4.251089, 1.486843, 35.798531], [4.251089, 1.486171, 43.726315], [1.278983, 4.039408, 27.875965], [1.278983, 4.038736, 35.803749], [1.278983, 4.038064, 43.731533], [4.040983, 4.249515, 27.870747], [4.040983, 4.248843, 35.798531], [4.040983, 4.248171, 43.726315], [5.523027, 0.001966, 21.927518], [5.523027, 0.001294, 29.855302], [5.523027, 0.000622, 37.783086], [5.523027, -5e-05, 45.71087], [2.769045, 2.763294, 29.855302], [2.769045, 2.762622, 37.783086], [2.769045, 2.76195, 45.71087], [0.003036, 0.001798, 23.909464], [0.003036, 0.001126, 31.837248], [0.003036, 0.000454, 39.765032], [2.765036, 2.763798, 23.909464], [2.765036, 2.763126, 31.837248], [2.765036, 2.762454, 39.765032], [2.762, 2.762, 0.0], [0.003036, 0.001462, 27.873356], [0.003036, 0.00079, 35.80114], [0.003036, 0.000118, 43.728924], [2.765036, 2.763462, 27.873356], [2.765036, 2.76279, 35.80114], [2.765036, 2.762118, 43.728924], [2.764741, 0.00163, 25.89141], [2.764741, 0.000958, 33.819194], [2.764741, 0.000286, 41.746978], [0.003331, 2.76363, 25.89141], [0.003331, 2.762958, 33.819194], [0.003331, 2.762286, 41.746978], [2.765331, 0.001966, 21.927518], [2.765331, 0.001294, 29.855302], [2.765331, 0.000622, 37.783086], [2.765331, -5e-05, 45.71087], [0.002741, 2.763294, 29.855302], [0.002741, 2.762622, 37.783086], [5.526741, 2.76195, 45.71087]]}, "structure_after_relaxing_A": {"symbols": ["O", "O", "O", "O", "O", "O", "O", "O", "O", "O", "O", "O", "O", "O", "O", "O", "O", "O", "O", "O", "O", "O", "O", "O", "O", "O", "O", "O", "O", "O", "O", "O", "O", "Nb", "Nb", "Nb", "Nb", "Nb", "Nb", "Nb", "Nb", "Sb", "Sb", "Sb", "K", "K", "K", "Ag", "Ag", "Ag", "K", "K", "Ag", "Ag", "Ag", "O", "O", "O", "O", "O", "O", "O", "O", "O", "O", "O", "O", "O", "O", "O", "O", "O", "O", "O", "O", "O", "O", "O", "O", "O", "O", "O", "O", "O", "O", "O", "O", "O", "O", "O", "O", "O", "O", "O", "Ti", "Ti", "Ti", "Ti", "Ti", "Ti", "Ti", "Ti", "Ti", "Ti", "Ti", "Ti", "Ti", "Pb", "Pb", "Pb", "Pb", "Pb", "Pb", "Pb", "Pb", "Pb", "Pb", "Pb", "Pb", "Pb"], "cell": [[5.524, 0.0, 0.0], [0.0, 5.524, 0.0], [0.003036, -0.000218, 47.692816]], "positions": [[1.404637, 1.421426, 47.57516], [1.25388, 1.511501, 7.777024], [1.23014, 1.553041, 15.73386], [4.010702, 1.249979, 7.986729], [4.016839, 1.281786, 15.963208], [1.483926, 4.211635, 47.62626], [1.515506, 4.275451, 7.960558], [1.537812, 4.3164, 15.937431], [4.272328, 4.013928, 8.170262], [4.261125, 4.043496, 16.144751], [0.091456, 0.119886, 2.00977], [0.106806, 0.15107, 9.96656], [0.11526, 0.181428, 17.935466], [2.61026, 2.694256, 2.010815], [2.578365, 2.666315, 9.971093], [2.563723, 2.668249, 17.94514], [1.256242, 1.515509, 4.188374], [1.26654, 1.505967, 12.168451], [1.230112, 1.550961, 20.149835], [4.022135, 1.255111, 3.974375], [4.027601, 1.265487, 11.946582], [3.972517, 1.212311, 19.937179], [1.51105, 4.274979, 4.010356], [1.499711, 4.260658, 11.974348], [1.57097, 4.329627, 19.964746], [4.276734, 4.010953, 3.804745], [4.260772, 4.020178, 11.752478], [4.317383, 3.976744, 19.685457], [5.418562, 5.376304, 5.98791], [5.420506, 5.375074, 13.95437], [2.94545, 2.855136, 5.978532], [2.948947, 2.859829, 13.949836], [2.955139, 2.938687, 21.892044], [-0.044114, -0.046395, 0.072377], [0.001104, 0.000715, 7.973643], [0.013933, -0.072326, 15.959234], [2.763104, 2.762715, 7.973643], [2.752769, 2.696519, 15.93798], [-0.000978, -0.003283, 4.017028], [0.001656, 0.001072, 11.960465], [0.00147, 0.002338, 19.943192], [2.764416, 2.764964, 3.985467], [2.763656, 2.763072, 11.960465], [2.767101, 2.760758, 19.927204], [2.769478, 5.498624, 1.962496], [2.783742, 5.497707, 9.965193], [2.797217, 5.485128, 17.930504], [-0.010198, 2.739672, 1.940775], [0.013627, 2.740471, 9.958064], [0.006397, 2.716814, 17.931505], [2.742592, 0.029458, 5.986154], [2.74357, 0.028437, 13.955737], [5.51217, 2.777176, 5.987163], [5.513685, 2.785674, 13.962866], [5.510961, 2.730845, 22.055932], [1.32349, 1.49669, 23.786349], [1.278983, 1.487179, 31.834639], [1.342133, 1.477926, 39.734426], [4.100026, 1.383152, 23.942016], [4.040983, 1.277072, 31.839857], [4.138516, 1.388863, 39.775057], [4.152669, 1.39459, -0.026263], [1.465025, 4.27626, 23.901588], [1.489089, 4.249179, 31.834639], [1.482512, 4.261084, 39.756007], [4.156265, 4.182808, 24.021702], [4.251089, 4.039072, 31.839857], [4.218321, 4.132588, 39.759848], [4.211938, 4.091625, 0.097539], [0.082254, 0.115807, 25.885468], [0.007045, 0.000958, 33.819194], [0.079011, 0.078218, 41.742236], [2.707329, 2.809009, 25.872401], [2.761027, 2.762958, 33.819194], [2.797594, 2.830134, 41.73921], [1.38255, 1.433725, 27.914086], [1.489089, 1.276736, 35.803749], [1.419115, 1.412285, 43.766736], [4.188254, 1.468779, 27.853736], [4.251089, 1.486843, 35.798531], [4.223237, 1.460685, 43.713949], [1.402253, 4.201984, 27.88531], [1.278983, 4.038736, 35.803749], [1.4444, 4.212384, 43.731967], [4.124268, 4.218748, 27.829537], [4.040983, 4.248843, 35.798531], [4.169982, 4.18917, 43.683022], [5.416231, -0.123512, 21.903778], [5.519354, 0.052429, 29.853993], [5.523027, 0.000622, 37.783086], [5.532567, 0.018164, 45.701951], [2.794203, 2.829647, 29.853214], [2.769045, 2.762622, 37.783086], [2.878309, 2.859847, 45.700467], [-0.019679, -0.101766, 23.905444], [0.003036, 0.001126, 31.837248], [-0.030219, -0.065043, 39.750642], [2.751361, 2.66078, 23.904155], [2.765036, 2.763126, 31.837248], [2.722645, 2.693695, 39.771784], [2.683619, 2.70304, 0.099209], [-0.0035, -0.09968, 27.869367], [0.003036, 0.00079, 35.80114], [-0.058503, -0.073466, 43.702694], [2.751742, 2.656148, 27.873255], [2.765036, 2.76279, 35.80114], [2.705056, 2.688476, 43.762593], [2.732965, -0.202354, 25.902812], [2.764741, 0.000958, 33.819194], [2.644051, -0.174223, 41.73733], [-0.021008, 2.562866, 25.864763], [0.003331, 2.762958, 33.819194], [-0.131523, 2.60115, 41.734836], [2.754276, -0.087037, 22.094402], [2.742293, -0.137894, 29.860578], [2.765331, 0.000622, 37.783086], [2.630035, -0.148141, 45.672209], [-0.021565, 2.625156, 29.852092], [0.002741, 2.762622, 37.783086], [5.371218, 2.628248, 45.684475]]}}, "run_times": ["r²SCAN relaxation of a strained layer in the DFT code, 4 runs (20 atoms): 59 to 150 s each on 16 vCPUs (AMD EPYC, Intel Xeon).", "r²SCAN bands and permittivity of a strained layer in the DFT code, 2 runs (20 atoms): 157 to 239 s each on 16 vCPUs (Intel Xeon).", "r²SCAN, HSE06, dielectric-dependent hybrid and spin–orbit levels of a strained layer in the DFT code, 2 runs (20 atoms): 142 to 310 s each on 16 vCPUs (AMD EPYC, Intel Xeon).", "r²SCAN relaxation of the superlattice (120 atoms): 528 s on 16 vCPUs (Intel Xeon)."]}